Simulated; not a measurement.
{"formula": "SrScCu10", "space_group": "Pmmm", "property": "orbital make-up of the electronic states", "method": {"name": "r²SCAN, with Löwdin's projections of the states", "program": "our DFT code", "known_error": "In our tests on 61 crystals, our DFT code and VASP agreed within 0.05 eV on a centre and 1 point on a share nine times in ten, but another choice of orbitals often changes a share by 10 to 60% of itself, and typically moves a centre by 0.1 eV, or by 0.3 for an early metal's d and 0.7 for a metal's p."}, "notes": ["Our DFT code projects the states on free atoms' orbitals, made orthogonal by Löwdin's method, and our own script averages over energy, so counts and shares are approximate.", "A shell's centre is the mean energy of the middle 80% of its filled states, over all its element's atoms, and its marks are the means around their 10% and 90% points. Its count includes its share of the bonds, so a formally empty shell has one too.", "Energies are from the Fermi level, and states are counted down to −12 eV, or −17 for Sc 3d. A shell may have gaps between its marks, so its centre is a mean and needn't be a level. Weight in a distant band can pull a mark far out, and the centre too.", "Densities of states are of both spins, and are converged to about 5%, except beside narrow peaks and in dips. Those at the Fermi level are averaged over about 0.1 eV, so beside a steep edge they take in its tail.", "The empty d shell of Sr is projected on for the shares, and not for the counts.", "The d shells of Sr and Sc are wide enough to take in part of the neighbours' states, so their weight in the filled states and at the Fermi level can be too high."], "caution": "Some of these results are doubtful; see the notes after them.", "values": {"filled_shells": {"Sc 3d": {"electrons_per_atom": 1.8, "centre_eV": -2.34, "lower_mark_eV": -5.2, "upper_mark_eV": -0.1}, "Cu 3d": {"electrons_per_atom": 9.8, "centre_eV": -3.15, "lower_mark_eV": -4.4, "upper_mark_eV": -2.1}}, "states_at_the_fermi_level_per_eV_per_atom": 0.49, "mean_states_per_eV_per_atom_in_ranges_from_the_fermi_level": {"−1.5 to 0 eV": 0.35, "−0.3 to 0 eV": 0.48, "0 to 0.3 eV": 0.44, "0 to 1.5 eV": 0.52}, "shares_at_the_fermi_level_percent": {"Cu 3d": 22, "Sc 3d": 21, "Sr 4d": 10, "the rest": 46}, "states_at_the_fermi_level_per_eV_per_atom_of_its_element": {"Sr 4d": 0.6, "Sc 3d": 1.25, "Cu 3d": 0.13}}, "structure": {"cell": {"a": 4.021, "b": 5.011, "c": 8.723}, "sites": [["Sr", "1a", 0, 0, 0], ["Sc", "1g", 0, 0.5, 0.5], ["Cu", "1d", 0.5, 0, 0.5], ["Cu", "1f", 0.5, 0.5, 0], ["Cu", "2q", 0, 0, 0.3449], ["Cu", "2r", 0, 0.5, 0.1843], ["Cu", "4v", 0.5, 0.2574, 0.2633]], "relaxed_in": "r²SCAN", "starting_structure": "a calculated one from the Alexandria database"}, "ground_state": {"method": "r²SCAN", "program": "our DFT code", "energy_above_hull_meV_per_atom": 24, "magnetic_order": "none"}, "notes_on_the_results": {"notes": ["Within 1.5 eV of the Fermi level the density of states, per eV and atom and averaged over about 0.1 eV, is highest (0.62) at +0.70 eV. Within 1.5 eV of the Fermi level it is lowest (0.27) at −0.80 eV.", "The rest of the states lies in shells that aren't named, such as most elements' outer s, or in no orbital, as between the atoms. At the Fermi level it is so large that the named shells are a poor description. Most metals' empty p shells aren't projected on, so their neighbours' counts and shares take in part of that weight."]}, "run_times": {"this_property": ["Our DFT code, r²SCAN single point with density of states, 2 runs (12 atoms, 252 k-points, 1,664-point k-mesh for the density of states): 43 to 46 s each on 16 vCPUs (AMD EPYC).", "Of these, the runs added for the analysis of the shells (methods run: r²SCAN) used 12 vCPU-minutes.", "Of these, the runs added for the analysis of the Fermi level (methods run: r²SCAN) used 11 vCPU-minutes.", "A calculation may also rest on runs that weren't added for it."]}}